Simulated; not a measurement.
{"formula": "BaN", "space_group": "C2/m", "property": "electric field gradients and quadrupole couplings", "method": {"name": "r²SCAN+rVV10", "program": "our DFT code", "known_error": "In our tests on 74 crystals, none a known magnet or with a U, 83 quadrupole couplings lay typically 10% from the measured ones, but small ones can be far off, and in four salts with nearly degenerate d orbitals Fe's Mössbauer splittings were mostly 1.6 to 3 times too large."}, "notes": ["The gradients are for atoms at rest. Vzz is the tensor's principal value of largest size. A coupling is the size of eQVzz/h, for the isotope's tabulated quadrupole moment Q (Stone, IAEA, INDC(NDS)-0833, 2021). A site's number counts its element's sites in the structure's order.", "The gradients are those of the magnetic state, whose order, uneven filling of the orbitals or slight distortion can give a site a gradient or an asymmetry that the structure's symmetry forbids. Where it makes a site's atoms differ, the largest is given. An NQR line leaves out the hyperfine field of that order, which would split it.", "The remaining notes are on the crystal's structure and ground state.", "r²SCAN+rVV10 can choose the wrong magnetic order, or give one to a crystal that really has none."], "caution": "The crystal's structure or ground state is in some doubt; see the notes after the results.", "structure": {"cell": {"a": 14.244, "b": 3.953, "c": 6.813, "beta": 91.01}, "sites": [["Ba", "4i", 0.1443, 0, 0.4104], ["Ba", "4i", 0.3577, 0, 0.0912], ["N", "4i", 0.238, 0, 0.7521], ["N", "4i", 0.4846, 0, 0.4151]], "relaxed_in": "r²SCAN+rVV10", "starting_structure": "a guess, made by putting other elements into another crystal's structure, and relaxing or resizing it with learned potentials"}, "values": {"sites": {"Ba1": {"Vzz_1e21_V_per_m2": 10.0, "asymmetry": 0.52, "isotope": "137Ba", "quadrupole_coupling_size_MHz": 57.1, "highest_NQR_line_MHz": 29.8}, "Ba2": {"Vzz_1e21_V_per_m2": -16.4, "asymmetry": 0.58, "isotope": "137Ba", "quadrupole_coupling_size_MHz": 93.5, "highest_NQR_line_MHz": 49.3}, "N1": {"Vzz_1e21_V_per_m2": -0.26, "asymmetry": 0.24, "Vzz_axis": "at 57° to its shortest bond (to Ba)", "isotope": "14N", "quadrupole_coupling_size_MHz": 0.128, "highest_NQR_line_MHz": 0.104}, "N2": {"Vzz_1e21_V_per_m2": -1.57, "asymmetry": 0.3, "Vzz_axis": "at 13° to its shortest bond (to N)", "isotope": "14N", "quadrupole_coupling_size_MHz": 0.777, "highest_NQR_line_MHz": 0.64}}}, "ground_state": {"method": "r²SCAN+rVV10", "program": "our DFT code", "energy_above_hull_meV_per_atom": 22, "magnetic_order": "antiferromagnetic"}, "notes_on_the_results": {"notes": ["By Löwdin's projections, N1's p orbital along the axis of Vzz holds 1.37 electrons, and the two across it 1.36 each on average; N2's p orbital along the axis of Vzz holds 1.23 electrons, and the two across it 1.26 each on average. These counts move charge from anions to cations, so they compare only between sites with like neighbours, and to about 0.03 electron. In our tests an imbalance of under 0.2 electron followed the gradient poorly.", "The remaining notes are on the crystal's structure and ground state.", "Only estimates put some other structures of this formula higher, so one may still be lower. They rest partly on a stored DFT result in VASP's r²SCAN, shifted by a fit to the scale of our DFT code's r²SCAN+rVV10, and partly on a structure that a learned potential relaxed, and DFT didn't.", "Where a spin is spread over several atoms, as here, the gap in r²SCAN+rVV10 was typically about half of HSE06's in our tests."]}, "run_times": {"this_property": ["Our DFT code, r²SCAN+rVV10 single point with electric field gradients (16 atoms, 96 k-points, spin-polarised): 34 s on 16 vCPUs (AMD EPYC).", "Our DFT code, r²SCAN+rVV10 single point (16 atoms, 96 k-points, spin-polarised): 32 s on 16 vCPUs (AMD EPYC).", "Together these used 18 vCPU-minutes."]}}